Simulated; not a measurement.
{"formula": "Na3In3SnO8", "space_group": "R-3m", "property": "band gap", "method": {"name": "HSE06, without phonons or spin–orbit coupling, but for the values that name the coupling", "program": "dft", "known_error": "In our tests on 31 oxides and halides of Zn, Cd, Ga, In, Ge, Sn or Sb, HSE06's gap was nearly always narrower than the measured one, by 0.55 eV on average."}, "notes": ["The change that spin–orbit coupling makes to the gap is from HSE06 made self-consistent with it."], "values": {"band_gap_eV": 3.8, "gap_type": "direct", "valence_top_at": "Γ", "conduction_bottom_at": "Γ", "least_direct_gap_eV": 3.8, "band_gap_with_spin_orbit_eV": 3.8, "least_direct_gap_with_spin_orbit_eV": 3.8}, "structure": {"cell": {"a": 6.445, "c": 16.504}, "sites": [["Na", "9d", 0.5, 0, 0.5], ["In", "9e", 0.5, 0, 0], ["Sn", "3a", 0, 0, 0], ["O", "6c", 0, 0, 0.2638], ["O", "18h", 0.1578, 0.8422, 0.0675]], "relaxed_in": "r²SCAN", "starting_structure": "a calculated one from the Alexandria database"}, "ground_state": {"method": "r²SCAN", "program": "dft", "energy_above_hull_meV_per_atom": 21, "band_gap_eV": 2.85, "band_gap_with_spin_orbit_eV": 2.85, "magnetic_order": "none"}, "run_times": {"this_property": ["HSE06 single point, 2 runs (15 atoms): 11 s (25 k-points) and 23 s (4×4×4 k-mesh) on 16 vCPUs (Intel Xeon).", "HSE06+SOC single point (15 atoms, 25 k-points): 50 s on 16 vCPUs (Intel Xeon).", "Together these used 22 vCPU-minutes."]}}